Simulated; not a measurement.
{"formula": "NdOsSi3", "space_group": "I4mm", "property": "orbital make-up of the electronic states", "method": {"name": "r²SCAN, with Löwdin's projections of the states", "program": "our DFT code", "known_error": "In our tests on 61 crystals, our DFT code and VASP agreed within 0.05 eV on a centre and 1 point on a share nine times in ten, but another choice of orbitals often changes a share by 10 to 60% of itself, and typically moves a centre by 0.1 eV, or by 0.3 for an early metal's d and 0.7 for a metal's p."}, "notes": ["Our DFT code projects the states on free atoms' orbitals, made orthogonal by Löwdin's method, and our own script averages over energy, so counts and shares are approximate.", "A shell's centre is the mean energy of the middle 80% of its filled states, over all its element's atoms, and its marks are the means around their 10% and 90% points. Its count includes its share of the bonds, so a formally empty shell has one too.", "Energies are from the Fermi level, and states are counted down to −12 eV, or −17 for Nd 5d and Si 3p. A shell may have gaps between its marks, so its centre is a mean and needn't be a level. Weight in a distant band can pull a mark far out, and the centre too.", "Densities of states are of both spins, and are converged to about 5%, except beside narrow peaks and in dips. Those at the Fermi level are averaged over about 0.1 eV, so beside a steep edge they take in its tail.", "The rest of the states lies in shells that aren't named, such as most elements' outer s, or in no orbital, as between the atoms. Most metals' empty p shells aren't projected on, so their neighbours' counts and shares take in part of that weight.", "The d shell of Nd is wide enough to take in part of the neighbours' states, so its weight in the filled states and at the Fermi level can be too high.", "These states are calculated without spin–orbit coupling, which would split Os 5d.", "The remaining notes are on the crystal's structure and ground state.", "Nd is calculated as trivalent, with its 4f electrons held in the core, so their moment and levels are left out. Its PAW file is pslibrary's, regenerated with an added f projector that was set by agreement with VASP.", "The ground state's values with spin–orbit coupling are our DFT code's without it, plus the changes that VASP finds in r²SCAN, since our DFT code can't add it with our PAW files that hold 4f electrons in the core."], "values": {"filled_shells": {"Nd 5d": {"electrons_per_atom": 2.3, "centre_eV": -3.01, "lower_mark_eV": -8.3, "upper_mark_eV": -0.7}, "Os 5d": {"electrons_per_atom": 7.3, "centre_eV": -2.99, "lower_mark_eV": -5.6, "upper_mark_eV": -1.0}, "Si 3p": {"electrons_per_atom": 2.6, "centre_eV": -3.81, "lower_mark_eV": -8.2, "upper_mark_eV": -1.1}}, "states_at_the_fermi_level_per_eV_per_atom": 0.34, "mean_states_per_eV_per_atom_in_ranges_from_the_fermi_level": {"−1.5 to 0 eV": 0.47, "−0.3 to 0 eV": 0.33, "0 to 0.3 eV": 0.3, "0 to 1.5 eV": 0.3}, "shares_at_the_fermi_level_percent": {"Si 3p": 35, "Os 5d": 29, "Nd 5d": 16, "the rest": 20}, "states_at_the_fermi_level_per_eV_per_atom_of_its_element": {"Nd 5d": 0.27, "Os 5d": 0.5, "Si 3p": 0.2}}, "structure": {"cell": {"a": 4.241, "c": 9.942}, "sites": [["Nd", "2a", 0, 0, 0], ["Os", "2a", 0, 0, 0.3434], ["Si", "2a", 0, 0, 0.5786], ["Si", "4b", 0, 0.5, 0.2376]], "relaxed_in": "r²SCAN", "starting_structure": "a calculated one from the Materials Project"}, "ground_state": {"method": "r²SCAN", "program": "our DFT code", "energy_above_hull_meV_per_atom": 17, "magnetic_order_without_4f_moments": "none"}, "notes_on_the_results": {"notes": ["Within 1.5 eV of the Fermi level the density of states, per eV and atom and averaged over about 0.1 eV, is highest (0.81) at −1.00 eV. It stays above half of that from −2.93 to −0.73 eV, which reaches beyond those 1.5 eV. Within 1.5 eV of the Fermi level it is lowest (0.24) at +0.60 eV."]}, "run_times": {"this_property": ["Our DFT code, r²SCAN single point with density of states (5 atoms, 9×9×9 k-mesh, 17×17×17 k-mesh for the density of states): 40 s on 4 vCPUs (AMD EPYC)."]}}